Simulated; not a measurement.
{"formula": "SrAg4Au", "space_group": "F-43m", "property": "Bader charges", "method": {"name": "r²SCAN, with Bader's analysis of the density", "program": "our DFT code", "known_error": "In our tests on over 100 crystals, our DFT code's and VASP's mean charges of an element differed by 0.01 e in the median, and by about 0.3 e at most, in perchlorates, where our DFT code's match a calculation with all the electrons."}, "notes": ["A Bader charge is not an oxidation state: in a salt it's usually smaller, and in an alloy it also counts how the atoms share the space.", "Our own script averages the atoms' charges, and gives any maximum of the density on a bond between two like atoms of a non-metal or metalloid to those atoms.", "Electrons between the atoms, as in an electride, count as an atom's unless the density has a maximum there.", "The values leave out spin–orbit coupling."], "values": {"mean_charges_e": {"Sr": 1.41, "Ag": -0.18, "Au": -0.67}, "mean_basin_volumes_Å3": {"Sr": 17.8, "Ag": 19.7, "Au": 27.3}}, "structure": {"cell": {"a": 7.91}, "sites": [["Sr", "4a", 0, 0, 0], ["Ag", "16e", 0.6244, 0.6244, 0.6244], ["Au", "4c", 0.25, 0.25, 0.25]], "relaxed_in": "r²SCAN", "starting_structure": "a calculated one from the Alexandria database"}, "ground_state": {"method": "r²SCAN", "program": "our DFT code", "energy_above_hull_meV_per_atom": 73, "magnetic_order": "none"}, "run_times": {"this_property": ["Our DFT code, r²SCAN single point with Bader charges (6 atoms, 9×9×9 k-mesh): 12 s on 4 vCPUs (AMD EPYC)."]}}